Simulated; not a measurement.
{"formula": "Cu2NiO3", "space_group": "Pmmn", "property": "magnetic ordering temperature, exchange couplings and magnons", "method": {"name": "r²SCAN linear response, with a classical Monte Carlo", "program": "The DFT code and UppASD 6.0.2"}, "notes": ["These values belong to the calculated collinear order, which may well not be the real one, and another order would have others.", "The spins are turned slightly, with all the electrons free to relax, and the energy is mapped on E = −Σ J e·e over pairs of unit vectors, so a positive J favours parallel spins.", "The response leaves out the U with which the crystal was relaxed.", "The model leaves out anisotropy, which can hold a collinear order against a small gain.", "The Curie–Weiss temperature is much rougher than an ordering temperature, and can have the wrong sign where couplings compete.", "A coupling's neighbours are the number of such pairs that an atom of its first site has, on average.", "An element's sites are numbered as they come in the structure.", "The remaining notes are on the crystal's structure and ground state.", "r²SCAN binds monovalent Cu in oxides too weakly against divalent Cu and the metal, by about 0.1 eV for each Cu atom in our test against measurement. So it makes Cu₂O unstable against CuO and Cu, though the real one is stable.", "r²SCAN+U can choose the wrong magnetic order, or give one to a crystal that really has none."], "caution": "Some of these results are doubtful; see the notes after them.", "structure": {"origin_choice": 2, "cell": {"a": 3.996, "b": 9.349, "c": 3.156}, "sites": [["Cu", "4e", 0.25, 0.5869, 0.1702], ["Ni", "2a", 0.25, 0.25, 0.3694], ["O", "2b", 0.25, 0.75, 0.5337], ["O", "4e", 0.25, 0.0969, 0.8837]], "relaxed_in": "r²SCAN+U (U = 2.4 eV on Ni)", "starting_structure": "a calculated one from the Open Quantum Materials Database"}, "values": {"neel_temperature_K": null, "mean_field_temperature_K": null, "curie_weiss_temperature_K": -126, "model_keeps_the_order": false, "magnon_bandwidth_meV": null, "mean_spins_with_what_they_induce_μB": {"Cu": 0.75, "Ni": 1.9}, "chief_couplings": [{"pair": "Cu–Cu", "distance_Å": 2.79, "neighbours": 2, "spins": "half opposed", "J_meV": 3.4}, {"pair": "Cu–Cu", "distance_Å": 3.05, "neighbours": 1, "spins": "parallel", "J_meV": 5.5}, {"pair": "Cu–Cu", "distance_Å": 3.16, "neighbours": 2, "spins": "parallel", "J_meV": -0.1}, {"pair": "Cu–Cu", "distance_Å": 4.0, "neighbours": 2, "spins": "opposed", "J_meV": -38.1}, {"pair": "Cu–Cu", "distance_Å": 7.99, "neighbours": 2, "spins": "parallel", "J_meV": 2.8}, {"pair": "Cu–Ni", "distance_Å": 2.9, "neighbours": 2, "spins": "half opposed", "J_meV": 3.0}, {"pair": "Cu–Ni", "distance_Å": 3.04, "neighbours": 2, "spins": "half opposed", "J_meV": 1.5}, {"pair": "Cu–Ni", "distance_Å": 4.04, "neighbours": 1, "spins": "opposed", "J_meV": -16.1}, {"pair": "Ni–Ni", "distance_Å": 3.16, "neighbours": 2, "spins": "parallel", "J_meV": 0.9}, {"pair": "Ni–Ni", "distance_Å": 4.0, "neighbours": 2, "spins": "opposed", "J_meV": -10.5}]}, "ground_state": {"method": "r²SCAN+U", "program": "dft", "energy_above_hull_meV_per_atom": 47, "magnetic_order": "antiferromagnetic"}, "notes_on_the_results": {"notes": ["In this calculation it is an insulator. The moment on O1 (0.14 μB) counts as induced, and not as a spin. Induced moments are by Hirshfeld's partitioning.", "All of one atom's couplings add up to: Cu +111, Ni +57.8 meV. In such a sum each counts as positive where it favours this order. The model fades them out between 7 and 14 Å, and each sum is of the faded ones, though the chief couplings are given whole. In the model, parallel spins lie 70 meV per spin above this order, with the structure held.", "Cooled in UppASD, the model ends in a spiral or canted state, 0.07 meV per spin below this order. That gain is 0.1% of the cooled state's energy. In that state the Cu–Ni pairs at 2.90 Å that are opposed in this order have a mean cosine of +0.28, and the Cu–Ni pairs at 2.90 Å that are parallel in this order have a mean cosine of −0.28.", "In a classical Monte Carlo (UppASD) the cooled state orders at 183 K, against 388 K in mean field. Since that state isn't the collinear order that was calculated, neither of its temperatures is given as a value. Couplings from small turns may not hold so far from the calculated order, so they suggest only that turning some spins would lower it.", "The response is on a k-mesh of 108 points, with a smearing of 0.05 eV.", "With the same couplings, quantum spins that all had one S would have mean-field and Curie–Weiss temperatures (S + 1)/S times as large as these classical ones. But the model's moments differ in size, and if the real spins do too, no such factor holds.", "For Cr, Mn, Fe and Ni, r²SCAN's couplings are usually too strong (judging by Alaei et al., arXiv:2504.15764). Classical spins order too low, which partly hides that in the temperature.", "On Cu, r²SCAN's magnons are probably too high, as Sr₂CuO₂Cl₂'s are by nearly half.", "The remaining notes are on the crystal's structure and ground state.", "The crystal has moments on Cu, which has no U, and in our tests on such compounds the gap in r²SCAN+U was typically a third of HSE06's."]}, "run_times": {"this_property": ["r²SCAN single point (24 atoms, 72 k-points, spin-polarised, light settings): 17 s on 16 vCPUs (AMD EPYC).", "r²SCAN single point with exchange couplings (24 atoms, 108 k-points, spin-polarised): 10 min on 16 vCPUs (Intel Xeon).", "UppASD, classical Heisenberg Monte Carlo temperature scan with the model's ground state and spin waves (12 spins and 3,556 couplings per cell, supercells of some thousands of spins): 6.4 min on 2 vCPUs (AMD EPYC).", "Together these used 3.1 vCPU-hours."]}}